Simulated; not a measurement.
{"formula": "La3Zr7Ir4", "space_group": "C2/m", "property": "plasma frequency and Fermi velocity", "method": {"name": "r²SCAN", "program": "The DFT code and BoltzTraP2 26.3.1", "known_error": "In our tests on 28 metals, its plasma frequencies missed the measured ones by 13% in the median and were mostly too high, most of all in the magnets Fe and FeSn, at 1.7 and 2.6 times the measured."}, "notes": ["BoltzTraP2 interpolated the bands from 3711 irreducible k-points. The sums over the Fermi surface are at 300 K, without spin–orbit coupling. The plasma frequency is Drude's, unscreened. All electrons are taken to have one mean free path λ, which isn't calculated. Correlations that make electrons heavier are left out."], "structure": {"cell": {"a": 17.165, "b": 4.565, "c": 10.422, "beta": 126.64}, "sites": [["La", "2a", 0, 0, 0], ["La", "4i", 0.3092, 0, 0.3107], ["Zr", "2c", 0, 0, 0.5], ["Zr", "4i", 0.1627, 0, 0.425], ["Zr", "4i", 0.3057, 0, 0.9608], ["Zr", "4i", 0.4958, 0, 0.7078], ["Ir", "4i", 0.1151, 0, 0.8508], ["Ir", "4i", 0.3378, 0, 0.7113]], "relaxed_in": "r²SCAN", "starting_structure": "a calculated one from the Alexandria database"}, "values": {"plasma_frequency_eV": 2.21, "rms_fermi_velocity_1e5_m_per_s": 2.2, "resistivity_times_mean_free_path_1e-16_ohm_m2": 24.1, "lowest_plasma_frequency_eV": 2.02, "highest_plasma_frequency_eV": 2.47, "resistivity_times_mean_free_path_along_best_axis_1e-16_ohm_m2": 19.0, "resistivity_times_mean_free_path_along_worst_axis_1e-16_ohm_m2": 29.3}, "ground_state": {"method": "r²SCAN", "program": "dft", "energy_above_hull_meV_per_atom": 83, "magnetic_order": "none"}, "notes_on_the_results": {"notes": ["The plasma frequency is 2.47 eV along b, 2.10 at 6° from the normal to the bc plane and 2.02 at 6° from c, with a root mean square of 2.21. On their own k-mesh, these sums have 0.90 states per eV and atom at the Fermi level.", "The resistivity times λ is 19.0 × 10⁻¹⁶ Ω m² along b, 26.4 at 15° from the normal to the bc plane and 29.3 at 15° from c, with a harmonic mean of 24.1."]}, "run_times": {"this_property": ["r²SCAN single point with band energies, 13 runs (14 atoms, 135 k-points): from 17 s (bands at 184 k-points) to 3.5 min (bands at 927 k-points) on 16 vCPUs, summing to 15 min.", "BoltzTraP2, band interpolation and Boltzmann transport, 4 runs (14 atoms, 10 bands): from 4 s (72 irreducible k-points) to 8 s (1,256 irreducible k-points) on 4 vCPUs (AMD EPYC), summing to 21 s.", "BoltzTraP2, band interpolation and Boltzmann transport (14 atoms, 10 bands, 3,711 irreducible k-points): 25 s on 32 vCPUs (AMD EPYC).", "Together these used 4.1 vCPU-hours."]}}